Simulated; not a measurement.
{"formula": "LaRh2SnSb", "space_group": "P4/nmm", "property": "relaxed structure and formation energy", "method": {"name": "r²SCAN", "program": "dft", "known_error": "On compounds other than oxides and halides in our tests, it missed measured formation enthalpies by 0.06 eV per atom and volumes by 1.6% on average. Its competing phases and elements may have used any of our builds. Put on one zero, their energies agreed within 0.13 meV per atom in nine of ten, but about one magnetic run in fifty ended in another state."}, "notes": ["A learned potential took the relaxation's first steps, and DFT finished it. No distortion of lower symmetry was looked for, except any that an order of spins or orbitals brings, so the crystal may be unstable against one.", "The values with spin–orbit coupling rest on a further run, with no atom moved and the spins started along c. All the others leave it out.", "The hull is built from a list of measured and predicted phases of these elements, in the same method. Most of those were relaxed by a learned potential and then loosely by DFT, which in a few left the potential's cell as it was.", "In our tests the cohesive energies of 22 transition metals missed by 0.4 eV per atom on average, and a compound carries its elements' errors in proportion.", "The states at the Fermi level are averaged over about 0.1 eV.", "A label such as Rh1 counts that element's sites, in the structure's order.", "Our list of phases has no other structure of this formula, so none was compared.", "r²SCAN puts grey tin, the reference for Sn, about 0.1 eV per atom too far below white tin, the metal (against the real difference in Mehl et al., arXiv:2010.07168). So a metal's formation energy can be about 0.1 eV too high for each Sn atom, as our fit to measured intermetallics also finds, with a wide scatter. That changes its energy above the hull only where elemental Sn is a competing phase.", "The magnetic orders were compared without spin–orbit coupling, which is strong on Rh, and can change which is lowest."], "caution": "Some of these results are doubtful; see the notes after them.", "values": {"formation_energy_eV_per_atom": -0.91, "energy_above_hull_meV_per_atom": 0, "cohesive_energy_eV_per_atom": 5.03, "band_gap_eV": 0.0, "states_at_fermi_level_per_eV_per_atom": 0.53, "unenhanced_sommerfeld_coefficient_mJ_per_K2_per_mol_of_atoms": 1.24, "density_g_per_cm3": 8.96, "volume_Å3_per_atom": 21.68, "magnetic_order": "antiferromagnetic", "kind_of_order_is_decided_in_this_method": false, "net_moment_μB_per_formula_unit": 0.0, "formation_energy_with_spin_orbit_eV_per_atom": -0.906, "band_gap_with_spin_orbit_eV": 0.0, "states_at_fermi_level_with_spin_orbit_per_eV_per_atom": 0.54, "dimensions_of_bonding": 3, "is_polar": false, "nearest_neighbours_Å": {"Rh–Sb": 2.57, "Rh–Sn": 2.66, "La–Rh": 3.41}, "neighbours": {"La": "8 Rh (4 at 3.41 and 4 at 3.51 Å), 4 Sb at 3.42 Å and 4 Sn at 3.51 Å", "Rh1": "4 Sb at 2.64 Å, 4 Rh at 3.17 Å and 4 La at 3.51 Å", "Rh2": "1 Sb at 2.57 Å, 4 Sn at 2.66 Å and 4 La at 3.41 Å", "Sn": "4 Rh at 2.66 Å, 4 Sn at 3.17 Å and 4 La at 3.51 Å [distorted cuboctahedron]", "Sb": "5 Rh (1 at 2.57 and 4 at 2.64 Å) and 4 La at 3.42 Å"}, "lowest_mixture_of_other_formulas": [{"formula": "La2Rh4SnSb3", "space_group": "P-4m2", "share_of_atoms": 0.5, "formation_energy_eV_per_atom": -0.931, "structure_is_from": "Alexandria"}, {"formula": "LaRh3Sn2", "space_group": "P6mm", "share_of_atoms": 0.3, "formation_energy_eV_per_atom": -0.762, "structure_is_by_analogy": true}, {"formula": "LaSb", "space_group": "Fm-3m", "share_of_atoms": 0.1, "formation_energy_eV_per_atom": -1.534, "structure_is_from": "the Materials Project"}, {"formula": "RhSn", "space_group": "Pnma", "share_of_atoms": 0.1, "formation_energy_eV_per_atom": -0.488, "structure_is_by_analogy": true}], "energy_above_that_mixture_meV_per_atom": -13}, "structure": {"origin_choice": 2, "cell": {"a": 4.477, "c": 10.82}, "sites": [["La", "2c", 0.25, 0.25, 0.2501], ["Rh", "2a", 0.75, 0.25, 0], ["Rh", "2c", 0.25, 0.25, 0.6328], ["Sn", "2b", 0.75, 0.25, 0.5], ["Sb", "2c", 0.25, 0.25, 0.8699]], "relaxed_in": "r²SCAN", "before_relaxation": {"source": "a calculated one from the Open Quantum Materials Database", "space_group": "P4/nmm", "origin_choice": 2, "cell": {"a": 4.508, "c": 10.827}, "sites": [["La", "2c", 0.25, 0.25, 0.2477], ["Rh", "2a", 0.75, 0.25, 0], ["Rh", "2c", 0.25, 0.25, 0.6333], ["Sn", "2b", 0.75, 0.25, 0.5], ["Sb", "2c", 0.25, 0.25, 0.8696]]}}, "notes_on_the_results": {"notes": ["The formation energy is relative to double hcp La, fcc Rh, grey Sn and rhombohedral Sb.", "The RhSn in the mixture lies 27 meV per atom below a measured form, which is in space group P2_13 (COD 1538742).", "The relaxed crystal is itself among the listed phases, one from OQMD.", "The magnetic order is undecided, since the lowest states are too close to rank with confidence. DFT often gives a metal weak moments that the real one lacks, so this one's may not be real."]}, "run_times": {"relaxation_and_ground_state": ["The learned potential PET-MAD, first guess at the structure, which DFT may not use (10 atoms): 21 s on 4 vCPUs (AMD EPYC).", "r²SCAN single point, 8 runs: from 9 s (10 atoms, 144 k-points, light settings) to 57 s (20 atoms, 72 k-points, spin-polarised, light settings) on 4 vCPUs (AMD EPYC), summing to 4.0 min.", "r²SCAN single point, 7 runs (spin-polarised): from 18 s (10 atoms, 512 k-points) to 67 s (40 atoms, 54 k-points, light settings) on 16 vCPUs (AMD EPYC), summing to 4.2 min.", "r²SCAN relaxation, 2 runs (10 atoms, spin-polarised, 5 steps): 20 s (196 k-points) and 32 s (384 k-points) on 16 vCPUs (AMD EPYC).", "r²SCAN single point with band energies (20 atoms, 256 k-points, bands at 75 k-points, spin-polarised): 66 s on 16 vCPUs (AMD EPYC).", "r²SCAN single point with density of states (20 atoms, 50 k-points, 400-point k-mesh for the density of states, spin-polarised): 32 s on 16 vCPUs (AMD EPYC).", "r²SCAN+SOC single point with density of states (20 atoms, 50 k-points, 400-point k-mesh for the density of states): 95 s on 16 vCPUs (AMD EPYC).", "Together these used 2.5 vCPU-hours."]}}